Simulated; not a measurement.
{"formula": "TaMnIrPt", "space_group": "Pmmm", "property": "surface energy and work function", "of": {"face": "(1 0 0)", "terminations": ["TaPt, with MnIr at 1.94 Å beneath it as cut", "MnIr, with TaPt at 1.94 Å beneath it as cut"]}, "method": {"name": "r²SCAN on a slab", "program": "dft", "known_error": "In our r²SCAN tests on four faces of Fe and Ni, work functions were 0.25 to 1.0 eV too low, and Fe's mean surface energy matched measurement; other magnets' are untested."}, "notes": ["The slab was started in the crystal's magnetic order, and no other was tried at the face.", "The surface stress is rough: in our test on one face of a metal, it went from 0.8 to 1.9 N/m with the mesh and the thickness.", "The moments are sizes, for each element's outermost atoms, however deep those lie. Each is within a sphere whose radius is about 0.4 of its atom's shortest bond, so a change in that bond at the face changes the value by that alone.", "The cut breaks 13.0 Ir–Pt (2.80 Å), 13.0 Mn–Pt (2.72 Å), 13.0 Ta–Ir (2.72 Å) and 13.0 Ta–Mn (2.80 Å) bonds per nm², for the two new faces together.", "The slab's two sides differ, so its energy and stress are their means, and any pair of numbers is in the order of the terminations.", "The slab is bare and stoichiometric. A learned potential (PET-OMat) chose its cut and starting positions, from which r²SCAN relaxed it, with its middle held. A reconstruction may have been missed, and no other thickness was tried.", "The values leave out spin–orbit coupling.", "The remaining notes are on the crystal's structure and ground state.", "r²SCAN can give a metal moments that are too large, or that the real one lacks, and can choose the wrong order."], "structure": {"cell": {"a": 3.879, "b": 3.816, "c": 4.036}, "sites": [["Ta", "1a", 0, 0, 0], ["Mn", "1d", 0.5, 0, 0.5], ["Ir", "1f", 0.5, 0.5, 0], ["Pt", "1g", 0, 0.5, 0.5]], "relaxed_in": "r²SCAN", "starting_structure": "a calculated one from the Alexandria database", "slab": {"atoms": 12, "thickness_A": 11.6, "surface_cell": {"a": 3.82, "b": 4.04, "gamma": 90.0}}}, "values": {"mean_surface_energy_J_per_m2": 2.54, "work_function_eV": [4.71, 4.54], "mean_tensile_surface_stress_averaged_over_directions_N_per_m": 3.9, "outer_atoms_move_out_from_slab_middle_A": [{"Ta": -0.06, "Pt": -0.08}, {"Mn": 0.32, "Ir": -0.07}], "moment_within_spheres_of_topmost_atoms_μB": [{"Ta": 0.3, "Mn": 3.24}, {"Ta": 0.19, "Mn": 4.26}], "their_moment_within_spheres_in_the_crystal_μB": [{"Ta": 0.42, "Mn": 3.36}, {"Ta": 0.42, "Mn": 3.36}]}, "ground_state": {"method": "r²SCAN", "program": "dft", "energy_above_hull_meV_per_atom": 91, "magnetic_order": "ferromagnetic"}, "run_times": {"this_property": ["The learned potential PET-OMat, first guess at the structure, which DFT may not use (4 atoms): 9 s on 4 vCPUs (AMD EPYC).", "The learned potential PET-OMat, screening and relaxations of candidate slabs, 3 runs (at most 96 atoms): from 24 s (1 face) to 71 s (12 faces) on 16 vCPUs (Intel Xeon), summing to 2.0 min.", "r²SCAN relaxation in a fixed cell, 3 runs (spin-polarised, cell with vacuum): from 48 s (20 atoms, 49 k-points, 7 steps) to 68 s (12 atoms, 100 k-points, 5 steps) on 16 vCPUs, summing to 2.9 min.", "r²SCAN single point, 6 runs (spin-polarised): from 15 s (4 atoms, 3,570 k-points) to 82 s (20 atoms, 100 k-points, cell with vacuum) on 16 vCPUs, summing to 4.0 min.", "Together these used 2.4 vCPU-hours.", "These runs were for 3 cuts of its faces together."]}}